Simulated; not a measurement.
{"material": "amorphous Sm₀.₆Y₀.₄O₁.₅ on GaN", "family": "amorphous insulators on GaN and silicon carbide", "design": {"channel": "GaN", "host": "Sm", "guest": "Y", "share": 0.4, "nitrogen": 0}, "what": "one periodic stack of amorphous Sm₀.₆Y₀.₄O₁.₅ and GaN(0001), with two interfaces", "formula": "Ga120Sm24Y16H18N120O69", "method": "Quenched from the melt with the learned potential PET-MAD, and partly relaxed in r²SCAN (our DFT code) with the channel's inner planes held. The barriers use this stack's line-up, HSE06 edges for the channel, and dielectric-dependent PBE0 edges for the vibrating glass. The channel is two mirrored halves, whose backs are capped with hydrogen and face each other across a gap.", "check_against_measurements": {"summary": "Barriers for holes were compared with 18 photoemission values from three groups, mostly of simple oxides on GaN. A change of insulator within one group's values was 0.63 eV off, against 1.03 eV for predicting no change, but among the metal oxides alone it was hardly better than predicting no change. Barriers for electrons failed the same check (1.6 eV off, no better than no change), and oxynitrides, the interface's own dipole and the other properties are unchecked.", "properties": {"barrier for holes": {"bar": "missed, with an error in a change of 0.63 eV, where 0.5 was allowed and predicting no change gives 1.03", "least_change_taken_as_resolved": "0.65 eV"}}, "failed": {"barrier for electrons": "an error in a change of 1.63 eV, against a bar of 0.50 and 1.60 for predicting no change"}}, "caveats": ["The learned potential treated Sm as Y. DFT has Sm with its 4f shell in the core, so the edges leave out any 4f levels.", "The hybrid's gaps of these glasses can miss those of real films by about 2 eV either way. Silica's is 9.9 eV against a measured 8.9 (Afanas'ev and Stesmans, 2000), and MgO's barriers on GaN are 2.3 eV for holes and 0.1 for electrons, against a measured 1.2 and 2.8 (Supardan and colleagues, 2019)."], "caution": "Some of these results are doubtful; see the notes after them.", "quench_ps": 13.8, "barriers_ev": {"electrons": 0.78, "holes": 1.221}, "r2scan_gap_at_one_k_point_ev": 2.258, "largest_force_left_ev_angstrom": 0.838, "structure_from_learned_potential": {"lattice_angstrom": [[9.567, 5.524, 0.0], [-9.567, 5.524, 0.0], [0.0, 0.0, 45.705]], "sites_fractional": [["Ga", 0.9946, 0.5045, 0.6138], ["Ga", 0.1693, 0.8371, 0.6141], ["Ga", 0.0064, 0.0059, 0.6169], ["Ga", 0.1651, 0.3379, 0.6111], ["Ga", 0.3307, 0.6684, 0.6156], ["Ga", 0.3389, 0.1683, 0.6138], ["Ga", 0.4984, 0.5017, 0.6135], ["Ga", 0.6682, 0.8363, 0.6115], ["Ga", 0.5023, 0.003, 0.6167], ["Ga", 0.6666, 0.335, 0.6135], ["Ga", 0.8306, 0.6695, 0.6143], ["Ga", 0.834, 0.1705, 0.6148], ["N", 0.1662, 0.6684, 0.6003], ["N", 0.3368, 0.0016, 0.6], ["N", 0.1695, 0.1692, 0.6005], ["N", 0.3339, 0.5053, 0.5995], ["N", 0.4974, 0.835, 0.6008], ["N", 0.5005, 0.3363, 0.5996], ["N", 0.6654, 0.6679, 0.5991], ["N", 0.8396, 0.0052, 0.6007], ["N", 0.6665, 0.167, 0.6002], ["N", 0.8305, 0.5034, 0.5993], ["N", 0.0007, 0.838, 0.6012], ["N", 0.9963, 0.3375, 0.5996], ["Ga", 0.167, 0.6668, 0.5575], ["Ga", 0.3344, 0.0001, 0.5575], ["Ga", 0.1668, 0.1659, 0.5575], ["Ga", 0.3341, 0.5016, 0.557], ["Ga", 0.4988, 0.8337, 0.5577], ["Ga", 0.5001, 0.3337, 0.5571], ["Ga", 0.6667, 0.6663, 0.5568], ["Ga", 0.8354, 0.0014, 0.5576], ["Ga", 0.6663, 0.1661, 0.5576], ["Ga", 0.8329, 0.5004, 0.5571], ["Ga", 0.0001, 0.8342, 0.5579], ["Ga", 0.9985, 0.3338, 0.557], ["N", 0.0, 0.5, 0.5431], ["N", 0.1667, 0.8333, 0.5431], ["N", 0.0, 0.0, 0.5431], ["N", 0.1667, 0.3333, 0.5431], ["N", 0.3333, 0.6667, 0.5431], ["N", 0.3333, 0.1667, 0.5431], ["N", 0.5, 0.5, 0.5431], ["N", 0.6667, 0.8333, 0.5431], ["N", 0.5, 0.0, 0.5431], ["N", 0.6667, 0.3333, 0.5431], ["N", 0.8333, 0.6667, 0.5431], ["N", 0.8333, 0.1667, 0.5431], ["Ga", 0.0, 0.5, 0.5002], ["Ga", 0.1667, 0.8333, 0.5002], ["Ga", 0.0, 0.0, 0.5002], ["Ga", 0.1667, 0.3333, 0.5002], ["Ga", 0.3333, 0.6667, 0.5002], ["Ga", 0.3333, 0.1667, 0.5002], ["Ga", 0.5, 0.5, 0.5002], ["Ga", 0.6667, 0.8333, 0.5002], ["Ga", 0.5, 0.0, 0.5002], ["Ga", 0.6667, 0.3333, 0.5002], ["Ga", 0.8333, 0.6667, 0.5002], ["Ga", 0.8333, 0.1667, 0.5002], ["N", 0.1667, 0.6667, 0.4862], ["N", 0.3333, 1.0, 0.4862], ["N", 0.1667, 0.1667, 0.4862], ["N", 0.3333, 0.5, 0.4862], ["N", 0.5, 0.8333, 0.4862], ["N", 0.5, 0.3333, 0.4862], ["N", 0.6667, 0.6667, 0.4862], ["N", 0.8333, 1.0, 0.4862], ["N", 0.6667, 0.1667, 0.4862], ["N", 0.8333, 0.5, 0.4862], ["N", 0.0, 0.8333, 0.4862], ["N", 1.0, 0.3333, 0.4862], ["Ga", 0.1667, 0.6667, 0.4434], ["Ga", 0.3333, 1.0, 0.4434], ["Ga", 0.1667, 0.1667, 0.4434], ["Ga", 0.3333, 0.5, 0.4434], ["Ga", 0.5, 0.8333, 0.4434], ["Ga", 0.5, 0.3333, 0.4434], ["Ga", 0.6667, 0.6667, 0.4434], ["Ga", 0.8333, 1.0, 0.4434], ["Ga", 0.6667, 0.1667, 0.4434], ["Ga", 0.8333, 0.5, 0.4434], ["Ga", 0.0, 0.8333, 0.4434], ["Ga", 1.0, 0.3333, 0.4434], ["N", 0.0, 0.5, 0.4294], ["N", 0.1667, 0.8333, 0.4294], ["N", 0.0, 0.0, 0.4294], ["N", 0.1667, 0.3333, 0.4294], ["N", 0.3333, 0.6667, 0.4294], ["N", 0.3333, 0.1667, 0.4294], ["N", 0.5, 0.5, 0.4294], ["N", 0.6667, 0.8333, 0.4294], ["N", 0.5, 0.0, 0.4294], ["N", 0.6667, 0.3333, 0.4294], ["N", 0.8333, 0.6667, 0.4294], ["N", 0.8333, 0.1667, 0.4294], ["Ga", 0.0, 0.5, 0.3866], ["Ga", 0.1667, 0.8333, 0.3866], ["Ga", 0.0, 0.0, 0.3866], ["Ga", 0.1667, 0.3333, 0.3866], ["Ga", 0.3333, 0.6667, 0.3866], ["Ga", 0.3333, 0.1667, 0.3866], ["Ga", 0.5, 0.5, 0.3866], ["Ga", 0.6667, 0.8333, 0.3866], ["Ga", 0.5, 0.0, 0.3866], ["Ga", 0.6667, 0.3333, 0.3866], ["Ga", 0.8333, 0.6667, 0.3866], ["Ga", 0.8333, 0.1667, 0.3866], ["N", 0.1667, 0.6667, 0.3726], ["N", 0.3333, 1.0, 0.3726], ["N", 0.1667, 0.1667, 0.3726], ["N", 0.3333, 0.5, 0.3726], ["N", 0.5, 0.8333, 0.3726], ["N", 0.5, 0.3333, 0.3726], ["N", 0.6667, 0.6667, 0.3726], ["N", 0.8333, 1.0, 0.3726], ["N", 0.6667, 0.1667, 0.3726], ["N", 0.8333, 0.5, 0.3726], ["N", 0.0, 0.8333, 0.3726], ["N", 1.0, 0.3333, 0.3726], ["H", 0.3333, 1.0, 0.3503], ["H", 0.1667, 0.1667, 0.3503], ["H", 0.3333, 0.5, 0.3503], ["H", 0.5, 0.8333, 0.3503], ["H", 0.6667, 0.6667, 0.3503], ["H", 0.6667, 0.1667, 0.3503], ["H", 0.8333, 0.5, 0.3503], ["H", 0.0, 0.8333, 0.3503], ["H", 1.0, 0.3333, 0.3503], ["Ga", 0.0012, 0.5001, 0.9983], ["Ga", 0.1715, 0.8367, 0.9986], ["Ga", 0.9928, 0.9905, 0.9977], ["Ga", 0.1665, 0.3304, 0.9995], ["Ga", 0.3319, 0.6616, 1.0], ["Ga", 0.3319, 0.1673, 0.0033], ["Ga", 0.4991, 0.4967, 0.9993], ["Ga", 0.6662, 0.8326, 0.0081], ["Ga", 0.5011, 0.0034, 0.9992], ["Ga", 0.6681, 0.332, 0.0014], ["Ga", 0.8363, 0.6675, 0.9974], ["Ga", 0.8346, 0.1653, 0.9998], ["N", 0.1676, 0.6674, 0.0133], ["N", 0.3348, 0.9994, 0.0148], ["N", 0.1571, 0.1599, 0.014], ["N", 0.3334, 0.4963, 0.0142], ["N", 0.4984, 0.8328, 0.0138], ["N", 0.5025, 0.3345, 0.0153], ["N", 0.6685, 0.6654, 0.0133], ["N", 0.8332, 0.9988, 0.0149], ["N", 0.6681, 0.1641, 0.0144], ["N", 0.8365, 0.5033, 0.0136], ["N", 0.001, 0.831, 0.0129], ["N", 0.0012, 0.3342, 0.0136], ["Ga", 0.166, 0.6667, 0.0561], ["Ga", 0.3331, 0.9992, 0.057], ["Ga", 0.1645, 0.1657, 0.0566], ["Ga", 0.3332, 0.4991, 0.0566], ["Ga", 0.4978, 0.8335, 0.0574], ["Ga", 0.5008, 0.3337, 0.0573], ["Ga", 0.6673, 0.6642, 0.0572], ["Ga", 0.8358, 0.0021, 0.0577], ["Ga", 0.6668, 0.1662, 0.0568], ["Ga", 0.8347, 0.501, 0.0562], ["Ga", 0.0003, 0.8332, 0.0559], ["Ga", 0.0007, 0.3343, 0.0563], ["N", 0.0, 0.5, 0.0708], ["N", 0.1667, 0.8333, 0.0708], ["N", 0.0, 0.0, 0.0708], ["N", 0.1667, 0.3333, 0.0708], ["N", 0.3333, 0.6667, 0.0708], ["N", 0.3333, 0.1667, 0.0708], ["N", 0.5, 0.5, 0.0708], ["N", 0.6667, 0.8333, 0.0708], ["N", 0.5, 0.0, 0.0708], ["N", 0.6667, 0.3333, 0.0708], ["N", 0.8333, 0.6667, 0.0708], ["N", 0.8333, 0.1667, 0.0708], ["Ga", 0.0, 0.5, 0.1136], ["Ga", 0.1667, 0.8333, 0.1136], ["Ga", 0.0, 0.0, 0.1136], ["Ga", 0.1667, 0.3333, 0.1136], ["Ga", 0.3333, 0.6667, 0.1136], ["Ga", 0.3333, 0.1667, 0.1136], ["Ga", 0.5, 0.5, 0.1136], ["Ga", 0.6667, 0.8333, 0.1136], ["Ga", 0.5, 0.0, 0.1136], ["Ga", 0.6667, 0.3333, 0.1136], ["Ga", 0.8333, 0.6667, 0.1136], ["Ga", 0.8333, 0.1667, 0.1136], ["N", 0.1667, 0.6667, 0.1277], ["N", 0.3333, 1.0, 0.1277], ["N", 0.1667, 0.1667, 0.1277], ["N", 0.3333, 0.5, 0.1277], ["N", 0.5, 0.8333, 0.1277], ["N", 0.5, 0.3333, 0.1277], ["N", 0.6667, 0.6667, 0.1277], ["N", 0.8333, 1.0, 0.1277], ["N", 0.6667, 0.1667, 0.1277], ["N", 0.8333, 0.5, 0.1277], ["N", 0.0, 0.8333, 0.1277], ["N", 1.0, 0.3333, 0.1277], ["Ga", 0.1667, 0.6667, 0.1705], ["Ga", 0.3333, 1.0, 0.1705], ["Ga", 0.1667, 0.1667, 0.1705], ["Ga", 0.3333, 0.5, 0.1705], ["Ga", 0.5, 0.8333, 0.1705], ["Ga", 0.5, 0.3333, 0.1705], ["Ga", 0.6667, 0.6667, 0.1705], ["Ga", 0.8333, 1.0, 0.1705], ["Ga", 0.6667, 0.1667, 0.1705], ["Ga", 0.8333, 0.5, 0.1705], ["Ga", 0.0, 0.8333, 0.1705], ["Ga", 1.0, 0.3333, 0.1705], ["N", 0.0, 0.5, 0.1845], ["N", 0.1667, 0.8333, 0.1845], ["N", 0.0, 0.0, 0.1845], ["N", 0.1667, 0.3333, 0.1845], ["N", 0.3333, 0.6667, 0.1845], ["N", 0.3333, 0.1667, 0.1845], ["N", 0.5, 0.5, 0.1845], ["N", 0.6667, 0.8333, 0.1845], ["N", 0.5, 0.0, 0.1845], ["N", 0.6667, 0.3333, 0.1845], ["N", 0.8333, 0.6667, 0.1845], ["N", 0.8333, 0.1667, 0.1845], ["Ga", 0.0, 0.5, 0.2273], ["Ga", 0.1667, 0.8333, 0.2273], ["Ga", 0.0, 0.0, 0.2273], ["Ga", 0.1667, 0.3333, 0.2273], ["Ga", 0.3333, 0.6667, 0.2273], ["Ga", 0.3333, 0.1667, 0.2273], ["Ga", 0.5, 0.5, 0.2273], ["Ga", 0.6667, 0.8333, 0.2273], ["Ga", 0.5, 0.0, 0.2273], ["Ga", 0.6667, 0.3333, 0.2273], ["Ga", 0.8333, 0.6667, 0.2273], ["Ga", 0.8333, 0.1667, 0.2273], ["N", 0.1667, 0.6667, 0.2413], ["N", 0.3333, 1.0, 0.2413], ["N", 0.1667, 0.1667, 0.2413], ["N", 0.3333, 0.5, 0.2413], ["N", 0.5, 0.8333, 0.2413], ["N", 0.5, 0.3333, 0.2413], ["N", 0.6667, 0.6667, 0.2413], ["N", 0.8333, 1.0, 0.2413], ["N", 0.6667, 0.1667, 0.2413], ["N", 0.8333, 0.5, 0.2413], ["N", 0.0, 0.8333, 0.2413], ["N", 1.0, 0.3333, 0.2413], ["H", 0.3333, 1.0, 0.2636], ["H", 0.1667, 0.1667, 0.2636], ["H", 0.3333, 0.5, 0.2636], ["H", 0.5, 0.8333, 0.2636], ["H", 0.6667, 0.6667, 0.2636], ["H", 0.6667, 0.1667, 0.2636], ["H", 0.8333, 0.5, 0.2636], ["H", 0.0, 0.8333, 0.2636], ["H", 1.0, 0.3333, 0.2636], ["O", 0.4978, 0.0536, 0.7196], ["O", 0.4285, 0.5193, 0.8194], ["Sm", 0.3783, 0.0023, 0.8068], ["Sm", 0.6592, 0.4915, 0.6802], ["O", 0.6749, 0.8351, 0.7112], ["Sm", 0.3477, 0.3329, 0.9314], ["O", 0.4715, 0.7601, 0.8515], ["Y", 0.2122, 0.3147, 0.8028], ["O", 0.7913, 0.6534, 0.8227], ["O", 0.2328, 0.9507, 0.8453], ["O", 0.9215, 0.846, 0.7665], ["Y", 0.3413, 0.4875, 0.7415], ["O", 0.8336, 0.6395, 0.7132], ["O", 0.1596, 0.3468, 0.6509], ["O", 0.3708, 0.3441, 0.7694], ["O", 0.6911, 0.3358, 0.9622], ["O", 0.4983, 0.5078, 0.6541], ["O", 0.8654, 0.3276, 0.7742], ["O", 0.4244, 0.9647, 0.8957], ["Sm", 0.5889, 0.9377, 0.7404], ["O", 0.0417, 0.6496, 0.8439], ["O", 0.8436, 0.4849, 0.9076], ["O", 0.5857, 0.4063, 0.8537], ["O", 0.2909, 0.1539, 0.7162], ["O", 0.9715, 0.7913, 0.8949], ["Sm", 0.6767, 0.1872, 0.6833], ["O", 0.211, 0.6916, 0.9068], ["Sm", 0.116, 0.9976, 0.745], ["Sm", 0.826, 0.5676, 0.864], ["Y", 0.7042, 0.1882, 0.8068], ["O", 0.7241, 0.1758, 0.891], ["O", 0.0344, 0.143, 0.7712], ["O", 0.5507, 0.9778, 0.7852], ["Sm", 0.0189, 0.7873, 0.8085], ["O", 0.6679, 0.3353, 0.6536], ["O", 0.0127, 0.9783, 0.8264], ["O", 0.8234, 0.6665, 0.6545], ["Sm", 0.2167, 0.2253, 0.6767], ["Sm", 0.4969, 0.578, 0.869], ["O", 0.8354, 0.6684, 0.9562], ["O", 0.6705, 0.4988, 0.7629], ["Y", 0.9892, 0.278, 0.7443], ["Y", 0.6351, 0.9641, 0.8702], ["O", 0.34, 0.4843, 0.901], ["Sm", 0.1337, 0.4888, 0.6777], ["Sm", 0.8011, 0.8187, 0.9193], ["O", 0.9903, 0.5232, 0.6543], ["O", 0.6127, 0.8292, 0.9085], ["Sm", 0.3407, 0.0456, 0.9339], ["Y", 0.0234, 0.6851, 0.9306], ["Sm", 0.9278, 0.2446, 0.8648], ["Y", 0.0133, 0.1413, 0.9331], ["Y", 0.4569, 0.7325, 0.8025], ["Y", 0.4399, 0.8251, 0.9302], ["Sm", 0.8589, 0.9659, 0.7975], ["Sm", 0.5131, 0.686, 0.6779], ["Sm", 0.5877, 0.4607, 0.8068], ["O", 0.3221, 0.6578, 0.6578], ["Y", 0.2645, 0.7822, 0.8614], ["O", 0.0249, 0.0321, 0.6596], ["Sm", 0.5586, 0.2133, 0.8746], ["O", 0.6536, 0.8049, 0.7773], ["O", 0.5111, 0.4947, 0.9596], ["O", 0.2757, 0.7553, 0.8082], ["O", 0.0526, 0.5507, 0.7183], ["O", 0.7921, 0.0687, 0.832], ["O", 0.508, 0.0137, 0.6575], ["O", 0.1948, 0.1229, 0.9095], ["O", 0.3249, 0.178, 0.9644], ["O", 0.4967, 0.2706, 0.9146], ["O", 0.9376, 0.953, 0.9586], ["Sm", 0.4918, 0.2593, 0.7442], ["O", 0.1748, 0.3292, 0.9585], ["O", 0.6813, 0.6193, 0.8952], ["O", 0.1765, 0.8444, 0.6542], ["O", 0.5295, 0.228, 0.7917], ["O", 0.3393, 0.6541, 0.9604], ["O", 0.853, 0.158, 0.9603], ["O", 0.4913, 0.9986, 0.9591], ["O", 0.01, 0.5018, 0.9574], ["O", 0.1539, 0.8524, 0.7161], ["O", 0.1689, 0.355, 0.7122], ["Y", 0.0329, 0.4915, 0.8108], ["O", 0.6724, 0.3435, 0.7144], ["Sm", 0.3312, 0.9979, 0.6838], ["Y", 0.8277, 0.9946, 0.6788], ["O", 0.1028, 0.3619, 0.8357], ["O", 0.672, 0.8397, 0.6516], ["O", 0.3448, 0.165, 0.6543], ["O", 0.8286, 0.1649, 0.6555], ["Sm", 0.6688, 0.4797, 0.9337], ["Sm", 0.0792, 0.9881, 0.872], ["Sm", 0.0037, 0.7002, 0.681], ["O", 0.0092, 0.6261, 0.7773], ["O", 0.1712, 0.4485, 0.7755], ["O", 0.3889, 0.7144, 0.7454], ["O", 0.5391, 0.066, 0.8413], ["O", 0.8066, 0.1236, 0.7181], ["Sm", 0.8181, 0.2949, 0.9325], ["O", 0.1819, 0.852, 0.958], ["Y", 0.719, 0.7042, 0.7429], ["O", 0.5212, 0.5411, 0.7136], ["Y", 0.848, 0.4906, 0.7442], ["Y", 0.1958, 0.7321, 0.7502], ["Y", 0.1822, 0.5022, 0.9291], ["O", 0.0096, 0.3169, 0.9087], ["O", 0.8345, 0.3597, 0.8389], ["O", 0.9025, 0.0222, 0.8913], ["O", 0.2103, 0.9314, 0.7751]]}, "structure_after_r2scan": {"lattice_angstrom": [[9.567, 5.524, 0.0], [-9.567, 5.524, 0.0], [0.0, 0.0, 45.705]], "sites_fractional": [["Ga", 0.9935, 0.5, 0.6123], ["Ga", 0.1655, 0.8326, 0.6123], ["Ga", 0.0054, 0.0017, 0.616], ["Ga", 0.1624, 0.335, 0.6095], ["Ga", 0.3287, 0.6666, 0.6143], ["Ga", 0.3412, 0.1649, 0.6126], ["Ga", 0.4931, 0.4981, 0.6133], ["Ga", 0.6657, 0.8329, 0.6117], ["Ga", 0.5007, 0.9977, 0.6155], ["Ga", 0.6674, 0.3328, 0.6122], ["Ga", 0.8268, 0.6657, 0.6131], ["Ga", 0.8337, 0.167, 0.614], ["N", 0.164, 0.665, 0.5992], ["N", 0.3355, 0.9971, 0.5992], ["N", 0.1705, 0.1667, 0.6003], ["N", 0.3311, 0.5028, 0.5987], ["N", 0.4968, 0.8316, 0.5999], ["N", 0.5009, 0.3355, 0.5991], ["N", 0.6608, 0.6639, 0.599], ["N", 0.838, 0.0009, 0.6004], ["N", 0.6654, 0.1635, 0.5998], ["N", 0.8302, 0.5019, 0.5985], ["N", 0.9971, 0.8339, 0.6002], ["N", 0.9938, 0.3336, 0.5983], ["Ga", 0.1668, 0.6664, 0.5569], ["Ga", 0.3344, 0.9996, 0.557], ["Ga", 0.1669, 0.1655, 0.5573], ["Ga", 0.334, 0.5015, 0.5566], ["Ga", 0.499, 0.8333, 0.5574], ["Ga", 0.5003, 0.334, 0.5569], ["Ga", 0.6659, 0.6659, 0.5568], ["Ga", 0.8349, 0.0006, 0.5575], ["Ga", 0.6662, 0.1656, 0.5574], ["Ga", 0.833, 0.5005, 0.5566], ["Ga", 0.9993, 0.8338, 0.5574], ["Ga", 0.9981, 0.3332, 0.5564], ["N", 0.0, 0.5, 0.5431], ["N", 0.1667, 0.8333, 0.5431], ["N", 0.0, 0.0, 0.5431], ["N", 0.1667, 0.3333, 0.5431], ["N", 0.3333, 0.6667, 0.5431], ["N", 0.3333, 0.1667, 0.5431], ["N", 0.5, 0.5, 0.5431], ["N", 0.6667, 0.8333, 0.5431], ["N", 0.5, 0.0, 0.5431], ["N", 0.6667, 0.3333, 0.5431], ["N", 0.8333, 0.6667, 0.5431], ["N", 0.8333, 0.1667, 0.5431], ["Ga", 0.0, 0.5, 0.5002], ["Ga", 0.1667, 0.8333, 0.5002], ["Ga", 0.0, 0.0, 0.5002], ["Ga", 0.1667, 0.3333, 0.5002], ["Ga", 0.3333, 0.6667, 0.5002], ["Ga", 0.3333, 0.1667, 0.5002], ["Ga", 0.5, 0.5, 0.5002], ["Ga", 0.6667, 0.8333, 0.5002], ["Ga", 0.5, 0.0, 0.5002], ["Ga", 0.6667, 0.3333, 0.5002], ["Ga", 0.8333, 0.6667, 0.5002], ["Ga", 0.8333, 0.1667, 0.5002], ["N", 0.1667, 0.6667, 0.4862], ["N", 0.3333, 1.0, 0.4862], ["N", 0.1667, 0.1667, 0.4862], ["N", 0.3333, 0.5, 0.4862], ["N", 0.5, 0.8333, 0.4862], ["N", 0.5, 0.3333, 0.4862], ["N", 0.6667, 0.6667, 0.4862], ["N", 0.8333, 1.0, 0.4862], ["N", 0.6667, 0.1667, 0.4862], ["N", 0.8333, 0.5, 0.4862], ["N", 0.0, 0.8333, 0.4862], ["N", 1.0, 0.3333, 0.4862], ["Ga", 0.1667, 0.6667, 0.4434], ["Ga", 0.3333, 1.0, 0.4434], ["Ga", 0.1667, 0.1667, 0.4434], ["Ga", 0.3333, 0.5, 0.4434], ["Ga", 0.5, 0.8333, 0.4434], ["Ga", 0.5, 0.3333, 0.4434], ["Ga", 0.6667, 0.6667, 0.4434], ["Ga", 0.8333, 1.0, 0.4434], ["Ga", 0.6667, 0.1667, 0.4434], ["Ga", 0.8333, 0.5, 0.4434], ["Ga", 0.0, 0.8333, 0.4434], ["Ga", 1.0, 0.3333, 0.4434], ["N", 0.0, 0.5, 0.4294], ["N", 0.1667, 0.8333, 0.4294], ["N", 0.0, 0.0, 0.4294], ["N", 0.1667, 0.3333, 0.4294], ["N", 0.3333, 0.6667, 0.4294], ["N", 0.3333, 0.1667, 0.4294], ["N", 0.5, 0.5, 0.4294], ["N", 0.6667, 0.8333, 0.4294], ["N", 0.5, 0.0, 0.4294], ["N", 0.6667, 0.3333, 0.4294], ["N", 0.8333, 0.6667, 0.4294], ["N", 0.8333, 0.1667, 0.4294], ["Ga", 0.0, 0.5, 0.3866], ["Ga", 0.1667, 0.8333, 0.3866], ["Ga", 0.0, 0.0, 0.3866], ["Ga", 0.1667, 0.3333, 0.3866], ["Ga", 0.3333, 0.6667, 0.3866], ["Ga", 0.3333, 0.1667, 0.3866], ["Ga", 0.5, 0.5, 0.3866], ["Ga", 0.6667, 0.8333, 0.3866], ["Ga", 0.5, 0.0, 0.3866], ["Ga", 0.6667, 0.3333, 0.3866], ["Ga", 0.8333, 0.6667, 0.3866], ["Ga", 0.8333, 0.1667, 0.3866], ["N", 0.1667, 0.6667, 0.3726], ["N", 0.3333, 1.0, 0.3726], ["N", 0.1667, 0.1667, 0.3726], ["N", 0.3333, 0.5, 0.3726], ["N", 0.5, 0.8333, 0.3726], ["N", 0.5, 0.3333, 0.3726], ["N", 0.6667, 0.6667, 0.3726], ["N", 0.8333, 1.0, 0.3726], ["N", 0.6667, 0.1667, 0.3726], ["N", 0.8333, 0.5, 0.3726], ["N", 0.0, 0.8333, 0.3726], ["N", 1.0, 0.3333, 0.3726], ["H", 0.3333, 1.0, 0.3503], ["H", 0.1667, 0.1667, 0.3503], ["H", 0.3333, 0.5, 0.3503], ["H", 0.5, 0.8333, 0.3503], ["H", 0.6667, 0.6667, 0.3503], ["H", 0.6667, 0.1667, 0.3503], ["H", 0.8333, 0.5, 0.3503], ["H", 0.0, 0.8333, 0.3503], ["H", 1.0, 0.3333, 0.3503], ["Ga", 0.9979, 0.4957, 0.999], ["Ga", 0.1713, 0.834, 0.9987], ["Ga", 0.9924, 0.9868, 0.999], ["Ga", 0.166, 0.3272, 0.0], ["Ga", 0.3284, 0.6568, 0.0005], ["Ga", 0.3317, 0.1656, 0.0026], ["Ga", 0.4977, 0.4952, 0.0001], ["Ga", 0.6661, 0.8307, 0.0083], ["Ga", 0.5016, 0.999, 0.9984], ["Ga", 0.6651, 0.3264, 0.0026], ["Ga", 0.836, 0.665, 0.9992], ["Ga", 0.8349, 0.1608, 0.0009], ["N", 0.1649, 0.664, 0.0135], ["N", 0.3362, 0.9981, 0.0141], ["N", 0.1575, 0.1573, 0.0142], ["N", 0.3318, 0.4932, 0.0147], ["N", 0.4967, 0.8285, 0.0137], ["N", 0.5007, 0.3323, 0.0155], ["N", 0.6678, 0.6635, 0.014], ["N", 0.8334, 0.9952, 0.0159], ["N", 0.6673, 0.1589, 0.0148], ["N", 0.8336, 0.4984, 0.0141], ["N", 0.0021, 0.8283, 0.0138], ["N", 0.0009, 0.3316, 0.0139], ["Ga", 0.1655, 0.6664, 0.0562], ["Ga", 0.3335, 0.9993, 0.0566], ["Ga", 0.1648, 0.1655, 0.0566], ["Ga", 0.3328, 0.4986, 0.0569], ["Ga", 0.4975, 0.8333, 0.0573], ["Ga", 0.5001, 0.3333, 0.0574], ["Ga", 0.6671, 0.6641, 0.0574], ["Ga", 0.8356, 0.0016, 0.0581], ["Ga", 0.6664, 0.1651, 0.0569], ["Ga", 0.8342, 0.5003, 0.0566], ["Ga", 0.0008, 0.833, 0.0563], ["Ga", 0.0007, 0.3341, 0.0565], ["N", 0.0, 0.5, 0.0708], ["N", 0.1667, 0.8333, 0.0708], ["N", 0.0, 0.0, 0.0708], ["N", 0.1667, 0.3333, 0.0708], ["N", 0.3333, 0.6667, 0.0708], ["N", 0.3333, 0.1667, 0.0708], ["N", 0.5, 0.5, 0.0708], ["N", 0.6667, 0.8333, 0.0708], ["N", 0.5, 0.0, 0.0708], ["N", 0.6667, 0.3333, 0.0708], ["N", 0.8333, 0.6667, 0.0708], ["N", 0.8333, 0.1667, 0.0708], ["Ga", 0.0, 0.5, 0.1136], ["Ga", 0.1667, 0.8333, 0.1136], ["Ga", 0.0, 0.0, 0.1136], ["Ga", 0.1667, 0.3333, 0.1136], ["Ga", 0.3333, 0.6667, 0.1136], ["Ga", 0.3333, 0.1667, 0.1136], ["Ga", 0.5, 0.5, 0.1136], ["Ga", 0.6667, 0.8333, 0.1136], ["Ga", 0.5, 0.0, 0.1136], ["Ga", 0.6667, 0.3333, 0.1136], ["Ga", 0.8333, 0.6667, 0.1136], ["Ga", 0.8333, 0.1667, 0.1136], ["N", 0.1667, 0.6667, 0.1277], ["N", 0.3333, 1.0, 0.1277], ["N", 0.1667, 0.1667, 0.1277], ["N", 0.3333, 0.5, 0.1277], ["N", 0.5, 0.8333, 0.1277], ["N", 0.5, 0.3333, 0.1277], ["N", 0.6667, 0.6667, 0.1277], ["N", 0.8333, 1.0, 0.1277], ["N", 0.6667, 0.1667, 0.1277], ["N", 0.8333, 0.5, 0.1277], ["N", 0.0, 0.8333, 0.1277], ["N", 1.0, 0.3333, 0.1277], ["Ga", 0.1667, 0.6667, 0.1705], ["Ga", 0.3333, 1.0, 0.1705], ["Ga", 0.1667, 0.1667, 0.1705], ["Ga", 0.3333, 0.5, 0.1705], ["Ga", 0.5, 0.8333, 0.1705], ["Ga", 0.5, 0.3333, 0.1705], ["Ga", 0.6667, 0.6667, 0.1705], ["Ga", 0.8333, 1.0, 0.1705], ["Ga", 0.6667, 0.1667, 0.1705], ["Ga", 0.8333, 0.5, 0.1705], ["Ga", 0.0, 0.8333, 0.1705], ["Ga", 1.0, 0.3333, 0.1705], ["N", 0.0, 0.5, 0.1845], ["N", 0.1667, 0.8333, 0.1845], ["N", 0.0, 0.0, 0.1845], ["N", 0.1667, 0.3333, 0.1845], ["N", 0.3333, 0.6667, 0.1845], ["N", 0.3333, 0.1667, 0.1845], ["N", 0.5, 0.5, 0.1845], ["N", 0.6667, 0.8333, 0.1845], ["N", 0.5, 0.0, 0.1845], ["N", 0.6667, 0.3333, 0.1845], ["N", 0.8333, 0.6667, 0.1845], ["N", 0.8333, 0.1667, 0.1845], ["Ga", 0.0, 0.5, 0.2273], ["Ga", 0.1667, 0.8333, 0.2273], ["Ga", 0.0, 0.0, 0.2273], ["Ga", 0.1667, 0.3333, 0.2273], ["Ga", 0.3333, 0.6667, 0.2273], ["Ga", 0.3333, 0.1667, 0.2273], ["Ga", 0.5, 0.5, 0.2273], ["Ga", 0.6667, 0.8333, 0.2273], ["Ga", 0.5, 0.0, 0.2273], ["Ga", 0.6667, 0.3333, 0.2273], ["Ga", 0.8333, 0.6667, 0.2273], ["Ga", 0.8333, 0.1667, 0.2273], ["N", 0.1667, 0.6667, 0.2413], ["N", 0.3333, 1.0, 0.2413], ["N", 0.1667, 0.1667, 0.2413], ["N", 0.3333, 0.5, 0.2413], ["N", 0.5, 0.8333, 0.2413], ["N", 0.5, 0.3333, 0.2413], ["N", 0.6667, 0.6667, 0.2413], ["N", 0.8333, 1.0, 0.2413], ["N", 0.6667, 0.1667, 0.2413], ["N", 0.8333, 0.5, 0.2413], ["N", 0.0, 0.8333, 0.2413], ["N", 1.0, 0.3333, 0.2413], ["H", 0.3333, 1.0, 0.2636], ["H", 0.1667, 0.1667, 0.2636], ["H", 0.3333, 0.5, 0.2636], ["H", 0.5, 0.8333, 0.2636], ["H", 0.6667, 0.6667, 0.2636], ["H", 0.6667, 0.1667, 0.2636], ["H", 0.8333, 0.5, 0.2636], ["H", 0.0, 0.8333, 0.2636], ["H", 1.0, 0.3333, 0.2636], ["O", 0.4859, 0.0332, 0.7206], ["O", 0.4062, 0.5109, 0.8197], ["Sm", 0.3686, 0.9847, 0.8061], ["Sm", 0.6399, 0.4747, 0.6793], ["O", 0.6893, 0.8266, 0.711], ["Sm", 0.3493, 0.3369, 0.9292], ["O", 0.4297, 0.7512, 0.8478], ["Y", 0.1644, 0.261, 0.8012], ["O", 0.8255, 0.7333, 0.8271], ["O", 0.2053, 0.9109, 0.8431], ["O", 0.9058, 0.8235, 0.7667], ["Y", 0.328, 0.463, 0.7416], ["O", 0.8178, 0.6162, 0.7131], ["O", 0.1441, 0.3364, 0.6488], ["O", 0.3472, 0.3159, 0.7712], ["O", 0.6696, 0.3096, 0.9635], ["O", 0.4691, 0.4896, 0.6538], ["O", 0.8486, 0.3069, 0.7738], ["O", 0.3996, 0.9252, 0.8947], ["Sm", 0.5859, 0.9202, 0.7398], ["O", 0.0312, 0.6256, 0.8406], ["O", 0.8293, 0.4654, 0.9052], ["O", 0.5955, 0.4406, 0.8509], ["O", 0.278, 0.1302, 0.7129], ["O", 0.9668, 0.7807, 0.896], ["Sm", 0.6721, 0.1741, 0.6819], ["O", 0.1872, 0.6701, 0.9084], ["Sm", 0.0878, 0.9825, 0.7408], ["Sm", 0.83, 0.5917, 0.8638], ["Y", 0.6944, 0.1659, 0.806], ["O", 0.7174, 0.1512, 0.8913], ["O", 0.0017, 0.1203, 0.7684], ["O", 0.5442, 0.9534, 0.7865], ["Sm", 0.0337, 0.7821, 0.8043], ["O", 0.6722, 0.3307, 0.6519], ["O", 0.0466, 0.0584, 0.8268], ["O", 0.8075, 0.6588, 0.6531], ["Sm", 0.2269, 0.2264, 0.6734], ["Sm", 0.4911, 0.5857, 0.8681], ["O", 0.8363, 0.6622, 0.9584], ["O", 0.6663, 0.4919, 0.765], ["Y", 0.9763, 0.2688, 0.7417], ["Y", 0.5937, 0.9513, 0.8691], ["O", 0.3264, 0.4898, 0.9004], ["Sm", 0.1328, 0.482, 0.6775], ["Sm", 0.7879, 0.8129, 0.9204], ["O", 0.9823, 0.5081, 0.6525], ["O", 0.5868, 0.8038, 0.9038], ["Sm", 0.3485, 0.0441, 0.9317], ["Y", 0.0172, 0.6794, 0.9326], ["Sm", 0.9237, 0.21, 0.864], ["Y", 0.0165, 0.1296, 0.9346], ["Y", 0.4255, 0.7042, 0.8011], ["Y", 0.422, 0.7997, 0.93], ["Sm", 0.8337, 0.9212, 0.8024], ["Sm", 0.5, 0.6819, 0.6802], ["Sm", 0.5412, 0.4262, 0.8035], ["O", 0.3156, 0.6599, 0.6554], ["Y", 0.2353, 0.7502, 0.8639], ["O", 0.0255, 0.0232, 0.6581], ["Sm", 0.6097, 0.2603, 0.8708], ["O", 0.6176, 0.7596, 0.7768], ["O", 0.5076, 0.5001, 0.9605], ["O", 0.2511, 0.7426, 0.7954], ["O", 0.0211, 0.5025, 0.7192], ["O", 0.7587, 0.0344, 0.8337], ["O", 0.5045, 0.9956, 0.656], ["O", 0.194, 0.1187, 0.9087], ["O", 0.327, 0.1775, 0.9637], ["O", 0.4987, 0.2663, 0.9114], ["O", 0.9378, 0.9434, 0.9604], ["Sm", 0.4644, 0.2159, 0.7434], ["O", 0.1708, 0.3213, 0.9591], ["O", 0.6714, 0.6099, 0.8973], ["O", 0.161, 0.8339, 0.6519], ["O", 0.5254, 0.2114, 0.7913], ["O", 0.3219, 0.6371, 0.9612], ["O", 0.8529, 0.1417, 0.9619], ["O", 0.4956, 0.9832, 0.9581], ["O", 0.9938, 0.4899, 0.9581], ["O", 0.1409, 0.8224, 0.7164], ["O", 0.1626, 0.3334, 0.7117], ["Y", 0.0104, 0.4654, 0.8082], ["O", 0.6497, 0.3227, 0.714], ["Sm", 0.3213, 0.9759, 0.6828], ["Y", 0.83, 0.9864, 0.6776], ["O", 0.0874, 0.3502, 0.8329], ["O", 0.6655, 0.8334, 0.6516], ["O", 0.3592, 0.159, 0.6526], ["O", 0.832, 0.1566, 0.6542], ["Sm", 0.6674, 0.4721, 0.9356], ["Sm", 0.079, 0.9845, 0.8705], ["Sm", 0.9867, 0.6815, 0.6791], ["O", 0.9884, 0.6049, 0.775], ["O", 0.1582, 0.4397, 0.7727], ["O", 0.3733, 0.6901, 0.7316], ["O", 0.5282, 0.0779, 0.8424], ["O", 0.7976, 0.1109, 0.7159], ["Sm", 0.8012, 0.2678, 0.933], ["O", 0.1827, 0.8448, 0.9582], ["Y", 0.7079, 0.6841, 0.7426], ["O", 0.5086, 0.5227, 0.7143], ["Y", 0.8242, 0.4642, 0.7438], ["Y", 0.1772, 0.6876, 0.7468], ["Y", 0.1617, 0.4841, 0.9303], ["O", 0.0021, 0.2957, 0.9094], ["O", 0.8128, 0.334, 0.8386], ["O", 0.9031, 0.0097, 0.8932], ["O", 0.2091, 0.9751, 0.7754]]}, "definitions": "The barrier for holes is the channel's valence edge less the insulator's, and that for electrons is the insulator's conduction edge less the channel's. By our own rule, the glass's valence edge passes over one filled level for every 20 anions, which in oxides usually puts it 0.2 to 0.7 eV under the highest, and with nitrogen can put it further. Its conduction edge passes over up to as many empty levels that are spread over fewer than ten atoms.", "notes_on_the_results": {"known_limit": "Against 12 measured cases on GaN and SiC, ten of this method's conduction edges were within about 0.8 eV, as often high as low. MgO's was about 3 eV too low, and that of an oxide of Al and Ti 1.5 eV too high. So a change in the barrier for electrons between insulators was no better than predicting none. Where our DFT code holds a lanthanide's 4f shell in the core, it uses pslibrary's PAW files with an added f projector. That projector was set by agreement with VASP, so a repeat in VASP isn't wholly independent. "}, "run_times": ["r²SCAN and HSE06 on the channel's crystal in our DFT code (4 atoms): 11 s on 16 vCPUs (Intel Xeon).", "melt, quench and vibrations of the glass with PET-MAD, 6 runs (100 atoms): 1,349 to 2,291 s each on 4 vCPUs (AMD EPYC).", "r²SCAN relaxation of the glass in our DFT code, 6 runs (100 atoms): 119 to 836 s each on 16 vCPUs (AMD EPYC, Intel Xeon).", "levels of the glass in our DFT code, once with HSE06 and twice with dielectric-dependent PBE0, 6 runs (100 atoms): 245 to 994 s each on 16 vCPUs (AMD EPYC, Intel Xeon).", "melt and quench of the insulator on the channel with PET-MAD, 10 runs (277 atoms): 1,003 to 1,555 s each on 16 vCPUs (AMD EPYC).", "r²SCAN relaxation of the stack in our DFT code, 10 runs (367 atoms): 505 to 1,179 s each on 16 vCPUs (AMD EPYC, Intel Xeon)."]}